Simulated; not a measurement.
{"formula": "Li3Fe4CrO8", "space_group": "C2/m", "property": "magnetic ground state among collinear orders", "method": {"name": "r²SCAN+U (U = 2.5 eV on Fe and 1 eV on Cr)", "program": "dft", "known_error": "On oxides and halides with a U in our tests, it told rightly whether a magnet has a net moment or is an antiferromagnet in 158 of 184, missed measured ordered moments by 0.3 μB on average, and gave an order to 10 of 11 that really have none. Its competing phases and elements may have used any of our builds. Put on one zero, their energies agreed within 0.13 meV per atom in nine of ten, but about one magnetic run in fifty ended in another state."}, "notes": ["The moments are spins alone, and a site's is that within a sphere whose radius is about 0.4 of its atom's shortest bond.", "A label such as Fe1 counts that element's sites, in the structure's order.", "In our tests on oxides, the gap in r²SCAN with a U missed measured ones by 0.5 eV on average, and was about as often too wide as too narrow."], "caution": "Some of these results are doubtful; see the notes after them.", "values": {"magnetic_order": "ferrimagnetic", "kind_of_order_is_decided_in_this_method": true, "net_moment_μB_per_formula_unit": 7.0, "magnetisation_T": 0.54, "site_moments_μB": {"Fe1": -3.38, "Fe2": 3.5, "Fe3": 3.97, "Cr": -2.44, "O1": 0.19, "O2": 0.21, "O3": 0.11}, "list_of_orders": [{"order": "the ground state's order (spins opposed in none of the Fe2–Fe3 pairs at 2.97 Å, all of the Cr–Fe3 pairs at 2.97 Å, all of the Cr–Fe2 pairs at 2.98 Å, all of the Fe1–Fe3 pairs at 2.99 Å, all of the Fe1–Fe2 pairs at 4.20 Å and all at 4.23 Å)", "energy_meV_per_magnetic_atom": -38}, {"order": "spins opposed in none of the Fe2–Fe3 pairs at 2.97 Å, all of the Cr–Fe3 pairs at 2.97 Å, all of the Cr–Fe2 pairs at 2.98 Å, half of the Fe1–Fe3 pairs at 2.99 Å, half of the Fe1–Fe2 pairs at 4.20 Å and half at 4.23 Å", "energy_meV_per_magnetic_atom": -27}, {"order": "spins opposed in half of the Fe2–Fe3 pairs at 2.97 Å, half of the Cr–Fe3 pairs at 2.97 Å, all of the Cr–Fe2 pairs at 2.98 Å, half of the Fe1–Fe3 pairs at 2.99 Å, all of the Fe1–Fe2 pairs at 4.20 Å and all at 4.23 Å", "energy_meV_per_magnetic_atom": -23}, {"order": "Cr opposed to Fe (spins opposed in none of the Fe2–Fe3 pairs at 2.97 Å, all of the Cr–Fe3 pairs at 2.97 Å, all of the Cr–Fe2 pairs at 2.98 Å, none of the Fe1–Fe3 pairs at 2.99 Å, none of the Fe1–Fe2 pairs at 4.20 Å and none at 4.23 Å)", "energy_meV_per_magnetic_atom": -12.6}, {"order": "parallel spins", "energy_meV_per_magnetic_atom": 0}]}, "structure": {"cell": {"a": 10.256, "b": 5.944, "c": 6.027, "beta": 125.34}, "sites": [["Li", "2a", 0, 0, 0], ["Li", "4e", 0.25, 0.25, 0], ["Fe", "2b", 0, 0.5, 0], ["Fe", "2c", 0, 0, 0.5], ["Fe", "4f", 0.25, 0.25, 0.5], ["Cr", "2d", 0, 0.5, 0.5], ["O", "4i", 0.2564, 0, 0.7393], ["O", "4i", 0.2591, 0, 0.2747], ["O", "8j", 0.0053, 0.2573, 0.2701]], "relaxed_in": "r²SCAN+U (U = 2.5 eV on Fe and 1 eV on Cr)", "starting_structure": "a calculated one from the Alexandria database"}, "ground_state": {"method": "r²SCAN+U", "program": "dft", "energy_above_hull_meV_per_atom": 27}, "notes_on_the_results": {"notes": ["By their coarse meshes of k-points, the list's energies can be several meV off.", "The lowest calculated mixture of competing phases rests on the fitted energy of Fe, with which that metal's compounds are usually off by 0.1 eV for each of its atoms, and seldom by over 0.3. Alloys and other metal-rich compounds of Fe are left out in r²SCAN+U, and one of them might lower the mixture.", "Spins are opposed in all of the Cr–Fe3 pairs at 2.96 Å and in none of the Fe2–Fe3 pairs at 2.96 Å. The pairs that O bridges at over 140° are Fe–O–Fe at 4.18 Å (174°) and 4.23 Å (174°), all opposed.", "This is the lowest state found from 29 collinear starts. The list's distances and energies, per Fe or Cr atom, are from rougher runs with fewer k-points, on the structure relaxed from parallel spins. With the two compared states relaxed and with the full k-points, this state lies 39 meV per Fe or Cr atom below parallel spins. The list leaves out further states, from −17.8 up.", "The electrons with a U may settle in several states, and this is the lowest that a search found in this cell."]}}